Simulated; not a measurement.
{"formula": "La4Bi3Sb", "space_group": "P2/c", "property": "Bader charges", "method": {"name": "r²SCAN+rVV10, with Bader's analysis of the density", "program": "our DFT code", "known_error": "In our tests on over 100 crystals, our DFT code's and VASP's mean charges of an element differed by 0.01 e in the median, and by about 0.3 e at most, in perchlorates, where our DFT code's match a calculation with all the electrons."}, "notes": ["A Bader charge is not an oxidation state: in a salt it's usually smaller, and in an alloy it also counts how the atoms share the space.", "Our own script averages the atoms' charges, and gives any maximum of the density on a bond between two like atoms of a non-metal or metalloid to those atoms.", "Electrons between the atoms, as in an electride, count as an atom's unless the density has a maximum there.", "The values leave out spin–orbit coupling."], "structure": {"cell": {"a": 8.084, "b": 9.337, "c": 8.084, "beta": 109.47}, "sites": [["La", "4g", 0.2511, 0.1268, 0.0018], ["La", "4g", 0.2532, 0.3767, 0.4996], ["Bi", "2e", 0, 0.1252, 0.25], ["Bi", "2e", 0, 0.6249, 0.25], ["Bi", "2f", 0.5, 0.8748, 0.25], ["Sb", "2f", 0.5, 0.3752, 0.25]], "relaxed_in": "r²SCAN+rVV10", "starting_structure": "a calculated one from the Alexandria database"}, "values": {"mean_charges_e": {"La": 1.57, "Bi": -1.55, "Sb": -1.63}, "mean_basin_volumes_Å3": {"La": 25.0, "Bi": 47.2, "Sb": 46.0}}, "ground_state": {"method": "r²SCAN+rVV10", "program": "our DFT code", "energy_above_hull_meV_per_atom": 1, "magnetic_order": "none"}, "notes_on_the_results": {"notes": ["The remaining notes are on the crystal's structure and ground state.", "Spin–orbit coupling takes the ground state's density of states at the Fermi level from 0.07 to 0.14 per eV per atom."]}, "run_times": {"this_property": ["Our DFT code, r²SCAN+rVV10 single point with Bader charges (16 atoms, 160 k-points): 44 s on 16 vCPUs (AMD EPYC)."]}}